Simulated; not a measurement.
{"formula": "EuAgTiO4", "space_group": "Pbcm", "property": "orbital make-up of the electronic states", "method": {"name": "r²SCAN, with Löwdin's projections of the states", "program": "our DFT code", "known_error": "In our tests on 61 crystals, our DFT code and VASP agreed within 0.05 eV on a centre and 1 point on a share nine times in ten, but another choice of orbitals often changes a share by 10 to 60% of itself, and typically moves a centre by 0.1 eV, or by 0.3 for an early metal's d and 0.7 for a metal's p."}, "notes": ["Our DFT code projects the states on free atoms' orbitals, made orthogonal by Löwdin's method, and our own script averages over energy, so counts and shares are approximate.", "A shell's centre is the mean energy of the middle 80% of its filled states, over all its element's atoms, and its marks are the means around their 10% and 90% points. Its count includes its share of the bonds, so a formally empty shell has one too.", "What a shell has below the lowest energy that is counted, as in the 2s bands of N, O and F, is left out, so its count can be short.", "Energies are from the Fermi level, and states are counted down to −12 eV. A shell may have gaps between its marks, so its centre is a mean and needn't be a level. Weight in a distant band can pull a mark far out, and the centre too.", "Densities of states are of both spins, and are converged to about 5%, except beside narrow peaks and in dips. Those at the Fermi level are averaged over about 0.1 eV, so beside a steep edge they take in its tail.", "The rest of the states lies in shells that aren't named, such as most elements' outer s, or in no orbital, as between the atoms. Most metals' empty p shells aren't projected on, so their neighbours' counts and shares take in part of that weight.", "The d shell of Eu is wide enough to take in part of the neighbours' states, so its weight in the filled states and at the Fermi level can be too high.", "These states are calculated without spin–orbit coupling, which would split Eu 4f.", "The remaining notes are on the crystal's structure and ground state.", "r²SCAN can make the volume of a compound of divalent Eu 5% too small. It also binds trivalent Eu too weakly, by about 0.6 eV for each Eu atom beyond its usual error, in our test against measurement.", "r²SCAN can choose the wrong magnetic order in a metal."], "caution": "The crystal's structure or ground state is in some doubt; see the notes after the results.", "structure": {"cell": {"a": 12.95, "b": 5.312, "c": 5.226}, "sites": [["Ag", "4d", 0.0774, -0.0051, 0.25], ["Eu", "4d", 0.3944, -0.0197, 0.25], ["Ti", "4d", 0.2361, 0.4917, 0.25], ["O", "4c", 0.2837, 0.25, 0], ["O", "4c", 0.7372, 0.25, 0], ["O", "4d", 0.1, 0.4618, 0.25], ["O", "4d", 0.4323, 0.5499, 0.25]], "relaxed_in": "r²SCAN", "starting_structure": "a measured one from the Crystallography Open Database"}, "values": {"filled_shells": {"Ag 4d": {"electrons_per_atom": 9.9, "centre_eV": -2.17, "lower_mark_eV": -3.9, "upper_mark_eV": -1.0}, "Eu 5d": {"electrons_per_atom": 1.2, "centre_eV": -2.99, "lower_mark_eV": -4.9, "upper_mark_eV": -1.3}, "Eu 4f": {"electrons_per_atom": 6.2, "centre_eV": -1.29, "lower_mark_eV": -2.1, "upper_mark_eV": -0.5}, "Ti 3d": {"electrons_per_atom": 2.0, "centre_eV": -4.14, "lower_mark_eV": -5.1, "upper_mark_eV": -1.6}, "O 2p": {"electrons_per_atom": 4.9, "centre_eV": -2.97, "lower_mark_eV": -4.9, "upper_mark_eV": -1.0}}, "states_at_the_fermi_level_per_eV_per_atom": 0.044, "mean_states_per_eV_per_atom_in_ranges_from_the_fermi_level": {"−1.5 to 0 eV": 0.98, "−0.3 to 0 eV": 0.065, "0 to 0.3 eV": 0.46, "0 to 1.5 eV": 0.095}, "shares_at_the_fermi_level_percent": {"Eu 4f": 83, "O 2p": 15, "Eu 5d": 1, "the rest": 1}, "states_at_the_fermi_level_per_eV_per_atom_of_its_element": {"Ag 4d": 0.001, "Eu 5d": 0.002, "Eu 4f": 0.26, "Ti 3d": 0.001, "O 2p": 0.011}}, "ground_state": {"method": "r²SCAN", "program": "our DFT code", "energy_above_hull_meV_per_atom": 92, "magnetic_order": "ferromagnetic", "kind_of_order_is_decided_in_this_method": false}, "notes_on_the_results": {"notes": ["Within 1.5 eV of the Fermi level the density of states, per eV and atom and averaged over about 0.1 eV, is highest (1.75) at −1.20 eV. It stays above half of that from −2.53 to −0.58 eV, which reaches beyond those 1.5 eV. Unaveraged, it is under 0.002, as in a gap or a very light band, from about +0.37 to +1.48 eV.", "The remaining notes are on the crystal's structure and ground state.", "Started from a learned potential's guess instead, DFT relaxes the crystal into another form, with space group Pbcm and 13.61 Å³ per atom, which is 7 meV per atom lower, and which the energy above the hull doesn't count.", "Its Eu has a moment of about 6 μB, which marks it as trivalent, or nearly so. The real trivalent ion has no moment in its ground state, since its orbital moment, which is left out here, cancels its spin. r²SCAN also puts its one empty majority-spin 4f level at or just above the Fermi level, which closes any real gap or makes it far too narrow.", "The magnetic order is undecided, since the lowest states are too close to rank with confidence.", "r²SCAN puts europium's filled 4f states too high, which often closes a gap, and then makes its magnetic order unreliable. In that functional the crystal's electrons nearly fill whole bands, so the real one may well be a semiconductor."]}, "run_times": {"this_property": ["Our DFT code, r²SCAN single point with density of states (28 atoms, 147 k-points, 845-point k-mesh for the density of states, spin-polarised): 2.9 min on 16 vCPUs (AMD EPYC)."]}}